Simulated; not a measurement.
{"formula": "Sr2Au4Ge3Bi", "space_group": "P-4m2", "property": "Mössbauer parameters", "of": {"nucleus": "197Au"}, "method": {"name": "r²SCAN", "program": "dft", "known_error": "Those of linear gold(I) were 11 to 38% too small, and those of square-planar gold(III) up to 1.9 mm/s off, most of all where the measured one is near zero."}, "notes": ["Spin–orbit coupling is left out, which can move the gradients at and beside Au and Bi. In our tests it moved some heavy elements' by next to nothing, and Bi's in Bi₂Se₃ by over half.", "The line was fitted to shifts from −1.47 to +2.45 mm/s, so one outside that range may be further off."], "values": {"sites": {"Au1": {"isomer_shift_mm_per_s": null, "quadrupole_splitting_mm_per_s": -0.3, "Vzz_1e21_V_per_m2": -2.86, "asymmetry": 0, "Vzz_axis": "along c"}, "Au2": {"isomer_shift_mm_per_s": null, "quadrupole_splitting_mm_per_s": -0.33, "Vzz_1e21_V_per_m2": -3.12, "asymmetry": 0, "Vzz_axis": "along c"}, "Au3": {"isomer_shift_mm_per_s": null, "quadrupole_splitting_mm_per_s": -1.23, "Vzz_1e21_V_per_m2": -11.6, "asymmetry": 0.08, "Vzz_axis": "along c (towards a neighbouring Ge)"}}}, "structure": {"cell": {"a": 4.556, "c": 11.162}, "sites": [["Sr", "2g", 0, 0.5, 0.2321], ["Au", "1a", 0, 0, 0], ["Au", "1b", 0.5, 0.5, 0], ["Au", "2g", 0, 0.5, 0.6572], ["Ge", "1c", 0.5, 0.5, 0.5], ["Ge", "2g", 0, 0.5, 0.8802], ["Bi", "1d", 0, 0, 0.5]], "relaxed_in": "r²SCAN", "starting_structure": "a calculated one from the Alexandria database"}, "ground_state": {"method": "r²SCAN", "program": "dft", "energy_above_hull_meV_per_atom": 45, "magnetic_order": "none"}, "notes_on_the_results": {"notes": ["The parameters are for atoms at rest. Velocities are for the γ ray of 77.3 keV. The splitting has the sign of eQVzz, for the ground level's tabulated quadrupole moment Q of +547 mb (Stone, IAEA, INDC(NDS)-0833, 2021). A site's number counts its element's sites in the structure's order.", "At Au1 the isomer shift comes out as +2.48 mm/s.", "At Au2 the isomer shift comes out as +2.48 mm/s.", "At Au3 the isomer shift comes out as +3.76 mm/s.", "By Löwdin's projections in the DFT code, Au1's d orbitals hold 9.61 electrons, and dxy + dx²−y² − (dxz + dyz)/2 − dz² is +0.01, with z along the axis of Vzz; Au2's d orbitals hold 9.61 electrons, and dxy + dx²−y² − (dxz + dyz)/2 − dz² is +0.01, with z along the axis of Vzz; Au3's d orbitals hold 9.62 electrons, and dxy + dx²−y² − (dxz + dyz)/2 − dz² is +0.05, with z along the axis of Vzz. These counts move charge from anions to cations, so they compare only between sites with like neighbours, and to about 0.03 electron. A positive imbalance makes Vzz more positive, but uneven p orbitals, which aren't counted, often outweigh it.", "The isomer shift is against a source in Pt, from the density at the nucleus by a straight line that is fitted to the measured shifts of 12 sites. It misses those by nearly a fifth of their range, so the shift isn't given as a value."]}, "run_times": {"this_property": ["r²SCAN single point with electric field gradients (10 atoms, 1,620 k-points): 3.2 min on 4 vCPUs (Intel Xeon).", "r²SCAN single point with electric field gradients on a coarser k-mesh as a check (10 atoms, 784 k-points): 58 s on 4 vCPUs (Intel Xeon).", "r²SCAN single point (10 atoms, 384 k-points): 43 s on 4 vCPUs (AMD EPYC).", "Together these used 20 vCPU-minutes."]}}